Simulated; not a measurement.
{"formula": "Sb2O3", "space_group": "Pccn", "property": "band gap", "method": {"name": "HSE06, without phonons or spin–orbit coupling, but for the values that name the coupling", "program": "dft", "known_error": "In our tests on 31 oxides and halides of Zn, Cd, Ga, In, Ge, Sn or Sb, HSE06's gap was nearly always narrower than the measured one, by 0.55 eV on average."}, "notes": ["The change that spin–orbit coupling makes to the gap is from HSE06 made self-consistent with it."], "caution": "The crystal's structure or ground state is in some doubt; see the notes after the results.", "structure": {"cell": {"a": 5.029, "b": 12.519, "c": 5.438}, "sites": [["Sb", "8e", 0.0465, 0.1274, 0.1786], ["O", "4c", 0.25, 0.25, 0.5247], ["O", "8e", 0.152, 0.0592, 0.8567]], "relaxed_in": "r²SCAN", "starting_structure": "a measured one from the Crystallography Open Database"}, "values": {"band_gap_eV": 3.19, "gap_type": "direct", "valence_top_at": "Γ", "conduction_bottom_at": "Γ", "least_direct_gap_eV": 3.19, "band_gap_with_spin_orbit_eV": 3.18, "least_direct_gap_with_spin_orbit_eV": 3.18}, "measured": ["The measured optical gap is 3.32 eV, taking the transition as direct, at an unstated temperature, by diffuse reflectance, on a powder, taken here to be of the form with space group Pccn (Abdellatif et al., Reaction Kinetics, Mechanisms and Catalysis, 2023).", "A measured optical gap includes the effect of vibrations, which usually narrow it, by as much as 1 eV in the widest gaps. The exciton's binding lowers it too, and only some calculations include that. It can lie above a calculated one where the gap is indirect or forbidden, or where it is read from a Tauc plot, which depends on the kind of transition that is assumed.", "Measured: band gap 3.32 eV (powder, UV-Vis diffuse reflectance).", "Measured: optical gap 3.3 eV (orthorhombic)."], "ground_state": {"method": "r²SCAN", "program": "dft", "energy_above_hull_meV_per_atom": 0, "band_gap_eV": 2.66, "band_gap_with_spin_orbit_eV": 2.65, "magnetic_order": "none"}, "notes_on_the_results": {"notes": ["The remaining notes are on the crystal's structure and ground state.", "The crystal's relaxation moved far from the starting structure."]}, "run_times": {"this_property": ["HSE06 single point, 2 runs (20 atoms): 11 s (12 k-points) and 23 s (36 k-points) on 16 vCPUs.", "HSE06+SOC single point (20 atoms, 12 k-points): 68 s on 16 vCPUs (AMD EPYC).", "Together these used 27 vCPU-minutes."]}}